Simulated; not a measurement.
{"formula": "As2Te3", "space_group": "C2/m", "property": "a dopant's or impurity's charge states, levels and formation energy", "of": {"defect": "interstitial Al"}, "series": ["Guests between the atoms in As2Te3 (C2/m)", "Al between the atoms in different crystals"], "results": {"r²SCAN+rVV10": {"method": {"name": "r²SCAN+rVV10 supercell at one k-point, searched from several starting structures in PBEsol, corrected for its size, and set against HSE06's band edges", "program": "VASP 6.6.1 for the supercells and the alignment of the band edges, and our DFT code for the host's permittivities, gap in HSE06 and competing phases, with our own scripts for the search, the relaxations and the size correction", "known_error": "As it's run here, against 10 measured levels of interstitials (all in Si or Ge), this method was 0.08 eV off on average, or 7% of the gap (18% at worst), where guessing mid-gap is 27% off. Any that it didn't find in the gap (2) count as at its edge. That passed our mark. For impurities of all sorts it missed our pass mark in Ge, since it lacked over a fifth of the levels and it often mistook the change from one guest to another: 29 levels were 24% of the gap off on average, and mostly too high. The tests of the method as it's run here weren't blind: the calculation, and our rules for which values count, were refined after results on those cases had been seen, though nothing was fitted to them. Formation energies were checked only for 8 interstitial 3d metals in Si, and were 0.43 eV (16%) from measured ones on average, and mostly too low.", "formation_energies": "They are VASP's, and aren't shifted to our DFT code's, since no repeat in that code gave one. Only one of the host's elements is set by our DFT code's formation energy of the host. VASP's PAW files here are lighter, and on 247 binary compounds such files' formation energies differed from our DFT code's by 2% on average, but by up to 0.6 eV an ion in oxides."}, "values": {"stable_charges": null, "transition_levels": null, "formation_energy_with_fermi_level_at_valence_band_top_eV": null, "formation_energy_with_fermi_level_in_mid_gap_eV": null}}, "HSE06": {"method": {"name": "HSE06 supercell at one k-point, with the atoms relaxed from where r²SCAN+rVV10 left them after a search in PBEsol, and corrected for its size", "program": "Our DFT code, after the semilocal runs in VASP 6.6.1, with our own scripts for the search, the relaxations and the size correction", "known_error": "As it's run here, against 9 measured levels of interstitials (all in Si or Ge), this method was 0.13 eV off on average, or 12% of the gap (28% at worst), where guessing mid-gap is 26% off. Any that it didn't find in the gap (2) count as at its edge. That missed our pass mark, since it lacked over a fifth of the levels. It gave no value for 1 more. For impurities of all sorts it missed our pass mark in Ge, since it lacked over a fifth of the levels and it often mistook the change from one guest to another: 30 levels were 24% of the gap off on average, and mostly too high. The tests of the method as it's run here weren't blind: the calculation, and our rules for which values count, were refined after results on those cases had been seen, though nothing was fitted to them."}, "values": {"stable_charges": null, "transition_levels": null}}, "DD-RSH-CAM": {"method": {"name": "DD-RSH-CAM supercell at one k-point, with the atoms relaxed from where r²SCAN+rVV10 left them after a search in PBEsol, and corrected for its size", "program": "Our DFT code, after the semilocal runs in VASP 6.6.1, with our own scripts for the search, the relaxations and the size correction", "known_error": "As it's run here, against 9 measured levels of interstitials (all in Si or Ge), this method was 0.23 eV off on average, or 20% of the gap (54% at worst), and mostly too high, where guessing mid-gap is 26% off. Any that it didn't find in the gap (2) count as at its edge. That missed our pass mark, since it lacked over a fifth of the levels. It gave no value for 1 more. For impurities of all sorts it missed our pass mark in Ge, since it lacked over a fifth of the levels and it often mistook the change from one guest to another: 30 levels were 23% of the gap off on average, and mostly too high. The tests of the method as it's run here weren't blind: the calculation, and our rules for which values count, were refined after results on those cases had been seen, though nothing was fitted to them."}, "values": {"stable_charges": null, "transition_levels": null}}}, "explaining_quantities": {"about": "These are for the first supercell, and the charges that came out stable, except those whose energy is only an estimate. Each functional relaxes from the last one's structure, and stops once it's predicted to gain under 8 meV more (16 in r²SCAN, after its first step), so distances may be a few hundredths of an Å off its own minimum, or still the last one's. One k-point can split bonds that should be equal, by as much as 6% for a soft centre in a narrow gap, and so a splitting of that size doesn't show a real distortion. A guest's move off its site may be false too. Orbitals are Kohn–Sham ones at the supercell's one k-point, which misses the band edges, and count from that functional's own valence-band top with no correction for the cell's charge, so they aren't transition levels. The nearest atoms needn't all be bonded.", "host_band_edges_on_r²SCAN+rVV10's_structure_with_the_mean_potentials_aligned": {"r²SCAN+rVV10": {"valence_band_top_eV": 0.0, "conduction_band_bottom_eV": 0.52}, "HSE06": {"valence_band_top_eV": -0.15, "conduction_band_bottom_eV": 0.61}}, "r²SCAN+rVV10": {"moments_and_shares": "within VASP's atomic spheres", "by_charge": {"+3": {"is_settled": false, "nearest_atoms_Å": {"As": [3.27], "Te": [2.8, 2.96, 2.96]}, "largest_move_of_a_host_atom_Å": 0.36, "the_cell's_moment_μB": 0, "highest_filled_orbital": {"eV": -0.2, "percent_on_the_guest": 0}, "lowest_empty_orbital": {"eV": 0.56, "percent_on_the_guest": 2}}, "+2": {"is_settled": false, "nearest_atoms_Å": {"Te": [2.78, 2.87, 2.88], "As": [2.74, 3.31]}, "largest_move_of_a_host_atom_Å": 0.43, "the_cell's_moment_μB": 1, "moment_on_the_guest_μB": 0.03, "highest_filled_orbital": {"eV": 0.35, "percent_on_the_guest": 4}, "lowest_empty_orbital": {"eV": 0.54, "percent_on_the_guest": 3}}, "+1": {"is_settled": false, "nearest_atoms_Å": {"Te": [2.88, 2.89, 2.91], "As": [2.7]}, "the_cell's_moment_μB": 0, "highest_filled_orbital": {"eV": 0.33, "percent_on_the_guest": 4}, "lowest_empty_orbital": {"eV": 0.59, "percent_on_the_guest": 4}}}}, "HSE06": {"moments_and_shares": "Hirshfeld's and Voronoi's, in our DFT code", "by_charge": {"+3": {"is_settled": false, "nearest_atoms_Å": {"Te": [2.76, 2.97, 2.98], "As": [3.24]}, "largest_move_of_a_host_atom_Å": 0.35, "the_cell's_moment_μB": 0, "highest_filled_orbital": {"percent_on_the_guest": 0}, "lowest_empty_orbital": {"eV": 0.84, "percent_on_the_guest": 4}}, "+1": {"is_settled": false, "nearest_atoms_Å": {"Te": [2.86, 2.87, 2.89], "As": [2.7]}, "largest_move_of_a_host_atom_Å": 0.46, "the_cell's_moment_μB": 0, "highest_filled_orbital": {"eV": 0.39, "percent_on_the_guest": 5}, "lowest_empty_orbital": {"eV": 0.84, "percent_on_the_guest": 5}}}}, "DD-RSH-CAM": {"moments_and_shares": "Hirshfeld's and Voronoi's, in our DFT code", "by_charge": {"+3": {"is_settled": false, "nearest_atoms_Å": {"As": [3.25], "Te": [2.78, 2.96, 2.97]}, "largest_move_of_a_host_atom_Å": 0.34, "the_cell's_moment_μB": 0, "highest_filled_orbital": {"eV": -0.22, "percent_on_the_guest": 0}, "lowest_empty_orbital": {"eV": 0.68, "percent_on_the_guest": 5}}, "+1": {"is_settled": false, "nearest_atoms_Å": {"Te": [2.7, 2.87, 2.88, 2.9], "As": [2.7]}, "largest_move_of_a_host_atom_Å": 0.45, "the_cell's_moment_μB": 0, "highest_filled_orbital": {"eV": 0.31, "percent_on_the_guest": 6}, "lowest_empty_orbital": {"eV": 0.71, "percent_on_the_guest": 5}}}}}, "structure": {"host": {"relaxed_in": "r²SCAN+rVV10", "relaxed_by": "our DFT code", "cell": {"a": 14.613, "b": 4.022, "c": 9.989, "beta": 94.73}, "sites": [["As", "4i", 0.1175, 0, 0.4386], ["As", "4i", 0.2951, 0, 0.8586], ["Te", "4i", 0.1283, 0, 0.9679], ["Te", "4i", 0.2785, 0, 0.3361], ["Te", "4i", 0.4653, 0, 0.7121]], "starting_structure": "a measured one from the Crystallography Open Database"}, "defect_in_r²SCAN+rVV10": {"supercell_vectors_Å": [[-0.856, 0.0, 9.952], [7.307, -10.054, 0.024], [7.307, 10.054, 0.024]], "the_16_nearest_atoms_from_the_guest_by_charge_Å": {"+3, not settled": [["As", -0.13, 0.0, 2.66], ["Te", -1.51, 2.18, 0.28], ["Te", -1.51, -2.18, 0.28], ["Te", 0.13, 0.0, -2.79], ["Te", 2.27, -1.86, -0.35], ["Te", 2.27, 1.86, -0.35], ["As", -2.52, 0.0, -2.09], ["As", 3.5, 0.0, 1.21], ["Te", -2.65, 0.0, 3.36], ["Te", 1.01, 2.02, 3.99], ["Te", 1.01, -2.02, 3.99], ["As", -4.04, 1.95, 1.06], ["As", -4.05, -1.95, 1.06], ["As", 0.02, -4.04, 2.53], ["As", 0.01, 4.05, 2.53], ["Te", 0.09, -4.06, -2.82]], "+2, not settled": [["Te", -1.58, 2.15, 0.35], ["Te", -1.58, -2.15, 0.35], ["As", -0.04, 0.01, 2.74], ["Te", 0.07, 0.0, -2.78], ["Te", 2.21, -1.83, -0.2], ["Te", 2.21, 1.84, -0.21], ["As", -2.55, 0.0, -2.11], ["As", 3.45, 0.01, 1.34], ["Te", -2.53, 0.0, 3.45], ["As", -4.14, 1.92, 1.06], ["Te", 1.01, -2.08, 4.08], ["Te", 1.0, 2.09, 4.07], ["As", -4.15, -1.93, 1.05], ["As", 0.02, -4.08, 2.59], ["As", 0.0, 4.09, 2.59], ["Te", 0.11, -4.05, -2.75]], "+1, not settled": [["Te", -1.55, 2.17, 0.21], ["Te", -1.57, -2.15, 0.22], ["As", 0.22, 0.01, 2.69], ["Te", 2.19, -1.85, -0.24], ["Te", 0.08, 0.01, -2.89], ["Te", 2.2, 1.88, -0.27], ["As", -2.53, 0.0, -2.27], ["As", 3.44, 0.02, 1.3], ["Te", -2.3, 0.0, 3.27], ["As", -4.09, 1.9, 0.97], ["As", -4.13, -1.91, 0.94], ["Te", 1.02, 2.33, 3.93], ["Te", 1.04, -2.33, 3.96], ["As", -0.06, -4.2, 2.43], ["As", -0.1, 4.22, 2.41], ["Te", 0.09, -4.05, -2.84]]}}}, "notes": {"on all the methods": ["Charges from +3 to +1 were calculated, in a supercell of 50 atoms whose images lie 10.0 Å apart. There, at one mean-value k-point, away from Γ, VASP relaxed 26 defect structures with PBEsol, and then, with r²SCAN+rVV10, the best at each charge that the defect held. A relaxation stops, often at its first step in the second functional, once it is predicted to gain under 4 meV more in the first or 8 meV in the second (16 after its first step), and that gain is counted. One that runs out of steps may have up to 50 meV left. The size correction (after Kumagai and Oba) uses a static permittivity of 21 to 140 by axis.", "At a charge of +1 at least one starting structure didn't settle, or moved atoms too far out for this cell, and is left out. No run was made at a charge of 0, so a deeper state there isn't ruled out. No run was made at a negative charge, since the search stops where PBEsol shows no level of the defect's own for more electrons, so such a state isn't ruled out.", "Only its likeliest places were calculated, so a lower one may have been missed.", "A guest that takes a host atom's site, and leaves that atom between the others, can count as this defect too, but the search often misses such forms. The values aren't compared with those of the two as separate defects, which may cost less.", "Only the nearest neighbours are listed, so longer bonds may be left out.", "Every value leaves out spin–orbit coupling, which in r²SCAN+rVV10 narrows the host's gap by 0.14 eV (26%).", "The host was relaxed with its symmetry kept. On a coarser k-mesh that both codes took, VASP's gap with the supercell's PAW files differs from our DFT code's in HSE06 by −0.042 eV (−5.5%), and in DD-RSH-CAM by −0.019 eV (−3.1%). The conduction-band bottom is set by our DFT code's gap, so depths below it from VASP's cells would change by as much against VASP's own.", "DD-RSH-CAM's share of exact exchange comes from the electronic permittivity in r²SCAN, and wasn't made self-consistent. Fitted to the screening in the random-phase approximation on r²SCAN's bands, its inverse range is 1.20 Å⁻¹.", "The search can miss a lower structure. In the quickest 59 settled defects of a random sample, twelve further random starting structures at each charge that they held lowered the least energy at some Fermi level by over 0.1 eV in 8, in r²SCAN's first supercell, and by up to 1.3 eV (26% of that gap). This record's search had no such random structures.", "These energies are the first supercell's alone, at one k-point. ", "To scale any error here, 0.1 eV is 13% of this crystal's gap in HSE06. The tests and other runs of ours that the methods' notes cite mostly used earlier builds of the programs."], "on r²SCAN+rVV10": ["The band edges are HSE06's, by our DFT code, 0.8 eV apart, with the top placed by VASP. Aligned by the mean electrostatic potential, HSE06's valence-band top lies 0.15 eV below r²SCAN+rVV10's, and its conduction-band bottom 0.09 eV above r²SCAN+rVV10's, whose gap is 0.52 eV with the supercell's settings. Unless it is said below, a deep level stays put while those edges move, so its depth changes by that edge's shift.", "The defect's levels aren't settled, since at a charge of +1 a rearrangement reached the far half of the cell. Started from the same rearrangement, the perfect supercell gains nothing that matters in PBEsol, so the rearrangement is the defect's own, and reaches too far for this cell.", "The study goes on without counting those runs of the defect, so none of the numbers below is settled. As the Fermi level rises through the gap, the defect's charge goes from +3 to +2, then +1, then 0. (+3/+2) lies 0.65 eV above the valence-band top and 0.11 eV below the conduction-band bottom. (+2/+1) lies 0.66 eV above the valence-band top and 0.10 eV below the conduction-band bottom. (+1/0) is shallow: no deeper state of its electron was found, and a hydrogen-like model with a calculated band mass of 0.18 free-electron masses binds it by under 0.01 eV. At a charge of +2 and +1 the electron has a wide orbital made of the band's own states, so that electron's energy is counted from the conduction-band bottom, and moves with it from r²SCAN to HSE06.", "Formation energy, not settled: 1.38 eV with the Fermi level in mid-gap (0.24 eV at the valence-band top and 2.31 eV at the conduction-band bottom), under the conditions of growth that favour the defect most, with a chemical potential, counted from the element at 0 K, of −1.31 eV for Al, in equilibrium with elemental As and solid Al₂Te₅ from the Materials Project.", "These further numbers aren't settled. Another state at a charge of +1 isn't counted, since a rearrangement reached the far half of the cell. If it is counted, then by r²SCAN+rVV10's own states, at +3, +2 and +1, (+3/+1) lies 0.35 eV below the conduction-band bottom.", "The chemical potentials rest on energies at 0 K in r²SCAN+rVV10, by our DFT code, of the elements, the host and any competing phases, each relaxed within its symmetry and searched for lower magnetic states in small cells. Those phases were picked from lists of known and predicted crystals by earlier calculations and learned potentials' estimates, so one may have been missed. Unmeasured cells that seem to be only the host with a little of the guest weren't counted."], "on HSE06": ["The defect's levels aren't settled, since at a charge of +1 a rearrangement reached the far half of the cell. Started from the same rearrangement, the perfect supercell gains nothing that matters in PBEsol, so the rearrangement is the defect's own, and reaches too far for this cell. The study goes on without counting those runs of the defect, so none of the numbers below is settled.", "Our DFT code then relaxed the perfect cell and four of the defect's structures in HSE06, on the same lattice but without dispersion forces. The perfect cell's atoms moved by up to 0.03 Å, which gained 0.08 eV, and the defect's structures were given the same moves beforehand. The valence-band top and the gap of 0.73 eV are HSE06's by our DFT code for the crystal's own cell, whose atoms were relaxed likewise, but on a k-mesh and with its symmetry kept. That narrowed the gap by 0.03 eV.", "At each structure's end our DFT code searched for a lower electronic state, with the net spin free. The atoms were held in that search, so it can miss a state that is lower only once they have moved. For the states that count it found none more than 0.03 eV lower.", "As the Fermi level rises through the gap, the defect's charge goes from +3 to +1, then 0. (+3/+1) lies 0.60 eV above the valence-band top and 0.14 eV below the conduction-band bottom. It takes more than one electron at once, but there the charge +2 lies 0.00 eV higher, so near that a negative U isn't shown. (+1/0) is shallow: no deeper state of its electron was found, and a hydrogen-like model with a calculated band mass of 0.18 free-electron masses binds it by under 0.01 eV.", "Counting from the valence-band top, the study from r²SCAN+rVV10's energies, in HSE06's gap of 0.76 eV on r²SCAN's structure, has (+3/+2) at 0.65 eV; (+2/+1) at 0.66 eV; (+1/0) shallow, under 0.01 eV from the conduction-band bottom by a hydrogen-like model.", "The defect's own relaxation in HSE06 gained 0.04 eV at +3, 0.04 eV at +2 and 0.03 eV at +1. At a charge of +1 a carrier has a wide orbital, which in so small a cell gains up to 0.09 eV too much by exchange with itself, so it may be bound that much less.", "These further numbers aren't settled. Another state at a charge of +1 isn't counted, since a rearrangement reached the far half of the cell before the hybrid's own relaxation. If it is counted, then by HSE06's own states, at +3, +2 and +1, (+3/+1) lies 0.33 eV above the valence-band top."], "on DD-RSH-CAM": ["The defect's levels aren't settled, since at a charge of +1 a rearrangement reached the far half of the cell. Started from the same rearrangement, the perfect supercell gains nothing that matters in PBEsol, so the rearrangement is the defect's own, and reaches too far for this cell. The study goes on without counting those runs of the defect, so none of the numbers below is settled.", "Our DFT code then relaxed the perfect cell and four of the defect's structures in DD-RSH-CAM, on the same lattice but without dispersion forces. The perfect cell's atoms moved by up to 0.02 Å, which gained 0.01 eV, and the defect's structures were given the same moves beforehand. The valence-band top and the gap of 0.60 eV are DD-RSH-CAM's by our DFT code for the crystal's own cell, whose atoms were relaxed likewise, but on a k-mesh and with its symmetry kept. That hardly changed the gap. DD-RSH-CAM's share of exact exchange falls from 100% at short range to 3% at long range, which is the inverse of the crystal's electronic permittivity, and is half way between at 0.4 Å.", "At each structure's end our DFT code searched for a lower electronic state, with the net spin free. The atoms were held in that search, so it can miss a state that is lower only once they have moved. For the states that count it found none more than 0.03 eV lower.", "As the Fermi level rises through the gap, the defect's charge goes from +3 to +1, then 0. (+3/+1) lies 0.47 eV above the valence-band top and 0.13 eV below the conduction-band bottom. It takes more than one electron at once, but there the charge +2 lies 0.01 eV higher, so near that a negative U isn't shown. (+1/0) is shallow: no deeper state of its electron was found, and a hydrogen-like model with a calculated band mass of 0.18 free-electron masses binds it by under 0.01 eV.", "Counting from the valence-band top, the study from r²SCAN+rVV10's energies, in HSE06's gap of 0.8 eV, has (+3/+2) at 0.65 eV; (+2/+1) at 0.66 eV; (+1/0) shallow, under 0.01 eV from the conduction-band bottom by a hydrogen-like model. That puts (+3/+2) 0.11 eV and (+2/+1) 0.10 eV below HSE06's conduction-band bottom.", "The defect's own relaxation in DD-RSH-CAM gained 0.02 eV at +3, 0.02 eV at +2 and 0.02 eV at +1. At a charge of +1 a carrier has a wide orbital, which in so small a cell gains up to 0.06 eV too much by exchange with itself, so it may be bound that much less.", "These further numbers aren't settled. Another state at a charge of +1 isn't counted, since a rearrangement reached the far half of the cell before the hybrid's own relaxation. If it is counted, then by DD-RSH-CAM's own states, at +3, +2 and +1, (+3/+1) lies 0.28 eV above the valence-band top."]}, "run_times": ["HSE06 single point, with a search for lower states, in our DFT code (50 atoms): 289 s on 8 vCPUs (Intel Xeon).", "HSE06 relaxation, with a search for lower states, in our DFT code, 5 runs (50 to 51 atoms): 236 to 969 s each on 8 vCPUs (AMD EPYC, Intel Xeon).", "HSE06 band edges of the host in our DFT code (10 atoms): 23 s on 16 vCPUs (AMD EPYC).", "HSE06 relaxation of the host's own cell in our DFT code (10 atoms): 131 s on 8 vCPUs (Intel Xeon).", "HSE06 band edges of the host in our DFT code (10 atoms): 117 s on 8 vCPUs (Intel Xeon).", "DD-RSH-CAM single point, with a search for lower states, in our DFT code (50 atoms): 549 s on 8 vCPUs (Intel Xeon).", "DD-RSH-CAM relaxation, with a search for lower states, in our DFT code, 5 runs (50 to 51 atoms): 195 to 1,737 s each on 8 vCPUs (AMD EPYC, Intel Xeon).", "DD-RSH-CAM band edges of the host in our DFT code (10 atoms): 25 s on 16 vCPUs (AMD EPYC).", "DD-RSH-CAM relaxation of the host's own cell in our DFT code (10 atoms): 118 s on 8 vCPUs (Intel Xeon).", "DD-RSH-CAM band edges of the host in our DFT code (10 atoms): 53 s on 8 vCPUs (AMD EPYC)."]}